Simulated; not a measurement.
{"formula": "BaLaRh2N2", "space_group": "P-4m2", "property": "orbital make-up of the electronic states", "method": {"name": "r²SCAN, with Löwdin's projections of the states", "program": "our DFT code", "known_error": "In our tests on 61 crystals, our DFT code and VASP agreed within 0.05 eV on a centre and 1 point on a share nine times in ten, but another choice of orbitals often changes a share by 10 to 60% of itself, and typically moves a centre by 0.1 eV, or by 0.3 for an early metal's d and 0.7 for a metal's p."}, "notes": ["Our DFT code projects the states on free atoms' orbitals, made orthogonal by Löwdin's method, and our own script averages over energy, so counts and shares are approximate.", "A shell's centre is the mean energy of the middle 80% of its filled states, over all its element's atoms, and its marks are the means around their 10% and 90% points. Its count includes its share of the bonds, so a formally empty shell has one too.", "What a shell has below the lowest energy that is counted, as in the 2s bands of N, O and F, is left out, so its count can be short.", "Energies are from the Fermi level, and states are counted down to −12 eV, or −17 for Ba 5p. A shell may have gaps between its marks, so its centre is a mean and needn't be a level. Weight in a distant band can pull a mark far out, and the centre too.", "Densities of states are of both spins, and are converged to about 5%, except beside narrow peaks and in dips. Those at the Fermi level are averaged over about 0.1 eV, so beside a steep edge they take in its tail.", "The rest of the states lies in shells that aren't named, such as most elements' outer s, or in no orbital, as between the atoms. Most metals' empty p shells aren't projected on, so their neighbours' counts and shares take in part of that weight.", "The empty d shell of Ba is projected on for the shares, and not for the counts.", "The d shells of Ba and La are wide enough to take in part of the neighbours' states, so their weight in the filled states and at the Fermi level can be too high.", "The f shell of La is empty in the free atom, so its count is mixed in from other states, and its weight in the filled states and at the Fermi level depends much on the projection.", "These states are calculated without spin–orbit coupling, which would split Ba 5p."], "values": {"filled_shells": {"Ba 5p": {"electrons_per_atom": 5.9, "centre_eV": -13.19, "lower_mark_eV": -14.1, "upper_mark_eV": -12.6}, "La 5d": {"electrons_per_atom": 1.7, "centre_eV": -2.74, "lower_mark_eV": -5.0, "upper_mark_eV": -0.7}, "La 4f": {"electrons_per_atom": 0.2, "centre_eV": -2.1, "lower_mark_eV": -4.8, "upper_mark_eV": -0.5}, "Rh 4d": {"electrons_per_atom": 7.9, "centre_eV": -2.43, "lower_mark_eV": -5.2, "upper_mark_eV": -0.9}, "N 2p": {"electrons_per_atom": 4.0, "centre_eV": -4.18, "lower_mark_eV": -6.3, "upper_mark_eV": -1.4}}, "states_at_the_fermi_level_per_eV_per_atom": 0.33, "mean_states_per_eV_per_atom_in_ranges_from_the_fermi_level": {"−1.5 to 0 eV": 0.62, "−0.3 to 0 eV": 0.35, "0 to 0.3 eV": 0.33, "0 to 1.5 eV": 0.4}, "shares_at_the_fermi_level_percent": {"Rh 4d": 49, "N 2p": 24, "La 5d": 10, "Ba 5d": 9, "La 4f": 2, "the rest": 6}, "states_at_the_fermi_level_per_eV_per_atom_of_its_element": {"Ba 5d": 0.18, "La 5d": 0.19, "La 4f": 0.044, "Rh 4d": 0.49, "N 2p": 0.24}}, "structure": {"cell": {"a": 3.822, "c": 7.938}, "sites": [["Ba", "1a", 0, 0, 0], ["La", "1d", 0, 0, 0.5], ["Rh", "2f", 0.5, 0.5, 0.277], ["N", "2g", 0, 0.5, 0.2744]], "relaxed_in": "r²SCAN", "starting_structure": "a calculated one from the Open Quantum Materials Database"}, "ground_state": {"method": "r²SCAN", "program": "our DFT code", "energy_above_hull_meV_per_atom": 0, "magnetic_order": "none"}, "notes_on_the_results": {"notes": ["Within 1.5 eV of the Fermi level the density of states, per eV and atom and averaged over about 0.1 eV, is highest (0.90) at −1.05 eV. It stays above half of that from −2.98 to −0.53 eV, which reaches beyond those 1.5 eV. Within 1.5 eV of the Fermi level it is lowest (0.33) at +0.15 eV."]}, "run_times": {"this_property": ["Our DFT code, r²SCAN single point with density of states, 2 runs (6 atoms, 405 k-points, 2,601-point k-mesh for the density of states): 51 to 54 s each on 4 vCPUs (AMD EPYC).", "Of these, the runs added for the analysis of the shells (methods run: r²SCAN) used 3.4 vCPU-minutes.", "Of these, the runs added for the analysis of the Fermi level (methods run: r²SCAN) used 3.6 vCPU-minutes.", "A calculation may also rest on runs that weren't added for it."]}}